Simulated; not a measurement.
{"formula": "Ca2LaSi6", "space_group": "P6/mmm", "property": "plasma frequency and Fermi velocity", "method": {"name": "r²SCAN", "program": "The DFT code and BoltzTraP2 26.3.1", "known_error": "In our tests on 28 metals, its plasma frequencies missed the measured ones by 13% in the median and were mostly too high, most of all in the magnets Fe and FeSn, at 1.7 and 2.6 times the measured."}, "notes": ["BoltzTraP2 interpolated the bands from 1540 irreducible k-points. The sums over the Fermi surface are at 300 K, without spin–orbit coupling. The plasma frequency is Drude's, unscreened. All electrons are taken to have one mean free path λ, which isn't calculated. Correlations that make electrons heavier are left out."], "structure": {"cell": {"a": 7.073, "c": 4.348}, "sites": [["Ca", "2c", "1/3", "2/3", 0], ["La", "1a", 0, 0, 0], ["Si", "6k", 0.3343, 0, 0.5]], "relaxed_in": "r²SCAN", "starting_structure": "a calculated one from the Alexandria database"}, "values": {"plasma_frequency_eV": 5.16, "rms_fermi_velocity_1e5_m_per_s": 6.51, "resistivity_times_mean_free_path_1e-16_ohm_m2": 12.9, "lowest_plasma_frequency_eV": 3.3, "highest_plasma_frequency_eV": 5.87, "resistivity_times_mean_free_path_along_best_axis_1e-16_ohm_m2": 10.2, "resistivity_times_mean_free_path_along_worst_axis_1e-16_ohm_m2": 27.5}, "ground_state": {"method": "r²SCAN", "program": "dft", "energy_above_hull_meV_per_atom": 72, "magnetic_order": "none"}, "notes_on_the_results": {"notes": ["The plasma frequency is 5.87 eV in the ab plane and 3.30 along c, with a root mean square of 5.16. On their own k-mesh, these sums have 0.50 states per eV and atom at the Fermi level.", "The resistivity times λ is 10.2 × 10⁻¹⁶ Ω m² in the ab plane and 27.5 along c, with a harmonic mean of 12.9."]}, "run_times": {"this_property": ["r²SCAN single point with band energies (9 atoms, 324 k-points, bands at 48 k-points): 18 s on 4 vCPUs (AMD EPYC).", "r²SCAN single point with band energies, 8 runs (9 atoms, 324 k-points): from 5 s (bands at 112 k-points) to 17 s (bands at 1,540 k-points) on 16 vCPUs (AMD EPYC), summing to 81 s.", "BoltzTraP2, band interpolation and Boltzmann transport, 5 runs (9 atoms, 5 bands): from 7 s (231 irreducible k-points) to 27 s (1,540 irreducible k-points) on 4 vCPUs (AMD EPYC), summing to 58 s.", "Together these used 27 vCPU-minutes."]}}